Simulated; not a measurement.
{"formula": "Co2AgAl3", "space_group": "P4/mmm", "property": "magnetic moments under pressure", "method": {"name": "r²SCAN, from cells of slightly less and more volume with the shape and atoms relaxed, at 0 K", "program": "dft", "known_error": "In our tests of r²SCAN on three strongly magnetic metals, the net moment's fall with pressure was within 12% of the measured one in two of them, but three times too small in YFe₂, and in 29 crystals whose d ln m/d ln V was 1 or more, another meta-GGA found no magnetic order in half, and typically differed by a factor of two in the rest."}, "notes": ["The remaining notes are on the crystal's structure and ground state.", "r²SCAN puts the magnetic metals Cr, Fe and Co too low in energy beside many of their compounds, so one that has been made can seem unstable, most of all where that element is among its competing phases.", "r²SCAN can give a metal moments that are too large, or that the real one lacks, and can choose the wrong order."], "values": {"log_moment_slope_with_log_volume": 2.53, "hydrostatic_bulk_modulus_GPa": 141}, "structure": {"cell": {"a": 2.873, "c": 9.444}, "sites": [["Co", "2g", 0, 0, 0.3483], ["Ag", "1a", 0, 0, 0], ["Al", "1d", 0.5, 0.5, 0.5], ["Al", "2h", 0.5, 0.5, 0.207]], "relaxed_in": "r²SCAN", "starting_structure": "a calculated one from the Alexandria database"}, "ground_state": {"method": "r²SCAN", "program": "dft", "energy_above_hull_meV_per_atom": 36, "magnetic_order": "antiferromagnetic"}, "notes_on_the_results": {"notes": ["With 2% less and more volume (steps of 0.02 in ln V), and the shape and atoms relaxed, in the same magnetic order, the pressure changes by +2.97 and −2.68 GPa, which is a bulk modulus of 141 GPa. Each 1% of volume changes a by 0.30% and c by 0.40%.", "The integral of the spin density's size, which is 0.30 μB per atom, changes by −4.90% when squeezed and by +5.20% when stretched, so d ln m/d ln V is 2.53."]}, "run_times": {"this_property": ["r²SCAN relaxation in a fixed cell, 5 runs (12 atoms, 576 k-points, spin-polarised): from 22 s (2 steps) to 32 s (3 steps) on 16 vCPUs, summing to 2.1 min."]}}